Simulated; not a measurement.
{"formula": "Hf2ZrTiN4", "space_group": "P2/m", "property": "electric field gradients and quadrupole couplings", "method": {"name": "r²SCAN", "program": "dft", "known_error": "In our tests on 74 crystals, 83 quadrupole couplings of various elements lay typically 10% from the measured ones, and within 25% four times in five, though small ones can be far off."}, "notes": ["The gradients are for atoms at rest. Vzz is the tensor's principal value of largest size. A coupling is the size of eQVzz/h, for the isotope's tabulated quadrupole moment Q (Stone, IAEA, INDC(NDS)-0833, 2021). A site's number counts its element's sites in the structure's order.", "Spin–orbit coupling is left out, which can move the gradients at and beside Hf. In our tests it moved some heavy elements' by next to nothing, and Bi's in Bi₂Se₃ by over half."], "caution": "Some of these results are doubtful; see the notes after them.", "values": {"sites": {"Hf1": {"Vzz_1e21_V_per_m2": -1.43, "asymmetry": 0.87, "isotope": "177Hf", "quadrupole_coupling_size_MHz": 117, "highest_NQR_line_MHz": 22.9}, "Hf2": {"Vzz_1e21_V_per_m2": 1.37, "asymmetry": 0.45, "isotope": "177Hf", "quadrupole_coupling_size_MHz": 112, "highest_NQR_line_MHz": 23.4}, "Zr": {"Vzz_1e21_V_per_m2": 0.54, "asymmetry": 0.28, "isotope": "91Zr", "quadrupole_coupling_size_MHz": 2.31, "highest_NQR_line_MHz": 0.682}, "Ti": {"Vzz_1e21_V_per_m2": -0.32, "asymmetry": 0.55, "isotope": "49Ti", "quadrupole_coupling_size_MHz": 1.9, "highest_NQR_line_MHz": 0.395}, "N1": {"Vzz_1e21_V_per_m2": 0.87, "asymmetry": 0.09, "Vzz_axis": "along its bonds to Hf and Ti", "isotope": "14N", "quadrupole_coupling_size_MHz": 0.428, "highest_NQR_line_MHz": 0.331}, "N2": {"Vzz_1e21_V_per_m2": -0.97, "asymmetry": 0.06, "Vzz_axis": "along its bonds to Hf and Zr", "isotope": "14N", "quadrupole_coupling_size_MHz": 0.481, "highest_NQR_line_MHz": 0.368}}}, "structure": {"cell": {"a": 5.484, "b": 3.175, "c": 5.491, "beta": 109.47}, "sites": [["Hf", "1a", 0, 0, 0], ["Hf", "1f", 0, 0.5, 0.5], ["Zr", "1e", 0.5, 0.5, 0], ["Ti", "1g", 0.5, 0, 0.5], ["N", "2m", 0.2455, 0, 0.7428], ["N", "2n", 0.2503, 0.5, 0.2557]], "relaxed_in": "r²SCAN", "starting_structure": "a calculated one from the Alexandria database"}, "ground_state": {"method": "r²SCAN", "program": "dft", "energy_above_hull_meV_per_atom": 63, "magnetic_order": "none"}, "notes_on_the_results": {"notes": ["By Löwdin's projections, N1's p orbital along the axis of Vzz holds 1.42 electrons, and the two across it 1.43 each on average; N2's p orbital along the axis of Vzz holds 1.44 electrons, and the two across it 1.42 each on average. These counts move charge from anions to cations, so they compare only between sites with like neighbours, and to about 0.03 electron. In our tests an imbalance of under 0.2 electron followed the gradient poorly.", "At Hf1, Hf2, Zr and Ti, a coarser mesh of k-points may change the gradient by up to a quarter, or by 0.04 × 10²¹ V/m² where it is small.", "Where the asymmetry is near 1, Vzz's sign and axis say little."]}, "run_times": {"this_property": ["r²SCAN single point with electric field gradients, 2 runs (8 atoms): 21 s (1,920 k-points) and 38 s (4,290 k-points) on 16 vCPUs.", "r²SCAN single point (8 atoms, 960 k-points): 12 s on 16 vCPUs (AMD EPYC).", "Together these used 19 vCPU-minutes."]}}